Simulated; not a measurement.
{"formula": "TaCo2", "space_group": "Fd-3m", "property": "relaxed structure and ground state", "method": {"name": "r²SCAN+D3", "program": "dft", "in_general": "The crystal is relaxed with density functional theory in a plane-wave PAW code, using r²SCAN+D3, with spin. That is r²SCAN, a meta-GGA functional, with the D3(BJ) correction for dispersion forces. DFT starts from a learned potential's guess (PET-MAD or PET-OMat) where that lies near the starting structure, and from the starting structure too where the guess goes far. A few collinear magnetic orders are tried wherever a moment survives, and the relaxation keeps the starting symmetry unless such an order lowers it. All this is at 0 K, for perfectly ordered crystals, without zero-point energy, spin–orbit coupling or a Hubbard U. D3 adds an attraction between pairs of atoms, whose strength goes by their elements and their numbers of neighbours. It is used with Becke–Johnson damping and without its three-body term. D4 has one, but its pair terms differ too, since they depend on charges and have other fitted numbers. In the binding between layers, chains or molecules, that difference outweighed the triples in about half of 38 crystals that we compared. For some elements the pairs' strength can change abruptly with the number of neighbours, which put steps of up to 75 meV per atom in the energies of their measured crystals as we scaled the cells. Such steps turned up with Cr, Mn, Fe, Co, Ni, Ge, Mo, Tc, Ru, Pd, In, Sn, W, Re, Tl and Pb, though seldom with some of them.", "caveats": ["In our tests, without D3, r²SCAN made most magnetic metals' net moments too large, a few by over half. A weak moment can be several times too large, and even a large one may not be real.", "r²SCAN puts the magnetic metals Cr, Fe and Co too low in energy beside many of their compounds, so one that has been made can seem unstable, most of all where that element is among its competing phases. In our tests, the formation energies of CoSb, Co₂P, Zr₂Co, HfCo₂, FeGe, FeSi and Cr₃Si lay about 0.1 to 0.2 eV per atom above measured ones, but those of Pt's alloys with Cr or Fe (CrPt₃, FePt, FePt₃ and Fe₃Pt) lay about as far below."]}, "notes": ["r²SCAN puts the magnetic metals Cr, Fe and Co too low in energy beside many of their compounds, so one that has been made can seem unstable, most of all where that element is among its competing phases. In our tests, the formation energies of CoSb, Co₂P, Zr₂Co, HfCo₂, FeGe, FeSi and Cr₃Si lay about 0.1 to 0.2 eV per atom above measured ones, but those of Pt's alloys with Cr or Fe (CrPt₃, FePt, FePt₃ and Fe₃Pt) lay about as far below.", "In our tests, without D3, r²SCAN made most magnetic metals' net moments too large, a few by over half. A weak moment can be several times too large, and even a large one may not be real.", "The dispersion term of r²SCAN+D3 can change abruptly with an atom's number of neighbours. As we scaled measured crystals' cells, this put steps of up to 15 meV per atom in the energies of some with Co. We didn't check this crystal or its elements' references for such a step. One could make its cell and energy wrong."], "values": {"volume_Å3_per_atom": 12.67, "density_g_per_cm3": 13.06, "formation_energy_eV_per_atom": -0.112, "band_gap_eV": 0.0, "magnetic_order": "ferromagnetic", "net_spin_moment_μB_per_formula_unit": 3.1, "largest_atomic_spin_moment_μB": 1.5}, "structure": {"origin_choice": 2, "cell": {"a": 6.724}, "sites": [["Ta", "8a", 0.125, 0.125, 0.125], ["Co", "16d", 0.5, 0.5, 0.5]], "relaxed_in": "r²SCAN+D3", "starting_structure": "a measured one from the Crystallography Open Database", "before_relaxation": {"space_group": "Fd-3m", "origin_choice": 2, "cell": {"a": 6.71}, "sites": [["Ta", "8a", 0.125, 0.125, 0.125], ["Co", "16d", 0.5, 0.5, 0.5]]}}, "measured": ["Measured at an unlisted temperature: a = 6.710 Å (Dopovidi Akademii Nauk Ukrains'koi RSR, Seriya A: Fiziko-Tekhnichni ta Matematichni Nauki, page 852, 1971; COD 1525074). The relaxed volume is 0.6% larger."], "notes_on_the_results": {"notes": ["Relaxed TaCo₂: space group Fd-3m, 6 atoms in the primitive cell, 12.67 Å³ per atom, 13.06 g/cm³", "Neighbours: Ta has 12 Co at 2.79 Å and 4 Ta at 2.91 Å. Co has 6 Co at 2.38 Å and 6 Ta at 2.79 Å [icosahedron].", "Formation energy: −0.112 eV per atom, from bcc Ta (space group Im-3m) and ferromagnetic fcc Co (space group Fm-3m; r²SCAN+D3 puts this form 24 meV per atom lower than hcp Co).", "Magnetism: ferromagnetic, with a net moment of 3.10 μB per formula unit (μ₀M = 0.950 T). The moments within atomic spheres, whose radii are about 0.4 of each atom's shortest bond and so grow with it, are Ta 0.22, Co 1.50 μB.", "This is the lowest state found from six collinear starts. On the structure relaxed from parallel spins, rougher runs with fewer k-points give the states these energies in meV per Co, by the share of Co–Co pairs that are opposed: parallel, 0; 1/4 at 2.38 Å and half at 4.12 Å, +56; 2/3 at 2.38 Å and 2/3 at 4.12 Å (1.1 μB on Co), +64; 2/3 at 2.38 Å and 1/3 at 4.12 Å (1.1 μB on Co), +66. With each relaxed and with the full k-points, the best other state lies 33 meV per Co higher. The list leaves out further states, from +87 up.", "Band gap (r²SCAN+D3): none, so it is a metal. The density of states at the Fermi level, averaged over about 0.1 eV, is 0.68 per eV per atom. Its spin polarisation is 30%, in favour of the majority spin."]}, "run_times": {"this_calculation": ["r²SCAN+D3 single point, 10 runs: from 6 s (6 atoms, 5×5×5 k-mesh, spin-polarised) to 97 s (12 atoms, 216 k-points, spin-polarised, light settings) on 4 vCPUs, summing to 5.9 min.", "r²SCAN+D3 single point (12 atoms, 784 k-points, spin-polarised): 18 s on 16 vCPUs (AMD EPYC).", "r²SCAN+D3 relaxation (6 atoms, 8×8×8 k-mesh, spin-polarised, 4 steps): 10 s on 4 vCPUs (AMD EPYC).", "r²SCAN+D3 relaxation, 2 runs (spin-polarised, 7 steps): 13 s (6 atoms, 8×8×8 k-mesh) and 18 s (12 atoms, 256 k-points) on 16 vCPUs (AMD EPYC).", "r²SCAN+D3 single point with band energies (6 atoms, 11×11×11 k-mesh, bands at 108 k-points, spin-polarised): 12 s on 4 vCPUs (AMD EPYC).", "s-dftd3, D3 dispersion energies at several volumes (6 atoms): 2 s on 4 vCPUs (AMD EPYC).", "Together these used 38 vCPU-minutes."]}}